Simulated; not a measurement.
{"formula": "AgMgInF6", "space_group": "P4_2nm", "property": "relaxed structure and formation energy", "method": {"name": "r²SCAN", "program": "dft", "known_error": "On oxides and halides in our tests, it missed measured formation enthalpies by 0.07 eV per atom and volumes by 1% on average. Its competing phases and elements may have used any of our builds. Put on one zero, their energies agreed within 0.13 meV per atom in nine of ten, but about one magnetic run in fifty ended in another state."}, "notes": ["A learned potential took the relaxation's first steps, and DFT finished it. No distortion of lower symmetry was looked for, except any that an order of spins or orbitals brings, so the crystal may be unstable against one.", "The hull is built from a list of measured and predicted phases of these elements, in the same method. Most of those were relaxed by a learned potential and then loosely by DFT, which in a few left the potential's cell as it was.", "In our tests the cohesive energies of 22 transition metals missed by 0.4 eV per atom on average, and a compound carries its elements' errors in proportion.", "A label such as F1 counts that element's sites, in the structure's order.", "Our list of phases has no other structure of this formula, so none was compared.", "r²SCAN puts Cu's and Ag's filled d levels too high, so such a compound's gap is typically 1 to 2 eV too narrow, and can close."], "structure": {"cell": {"a": 5.036, "c": 9.84}, "sites": [["Ag", "2a", 0, 0, 0], ["Mg", "2a", 0, 0, 0.3309], ["In", "2a", 0, 0, 0.6697], ["F", "4c", 0.1721, 0.1721, 0.4954], ["F", "4c", 0.2102, 0.2102, 0.1954], ["F", "4c", 0.2222, 0.2222, 0.8083]], "relaxed_in": "r²SCAN", "before_relaxation": {"source": "a calculated one from the Alexandria database", "space_group": "P4_2nm", "cell": {"a": 5.113, "c": 10.014}, "sites": [["Ag", "2a", 0, 0, 0], ["Mg", "2a", 0, 0, 0.3307], ["In", "2a", 0, 0, 0.6695], ["F", "4c", 0.1714, 0.1714, 0.4954], ["F", "4c", 0.2101, 0.2101, 0.1954], ["F", "4c", 0.2218, 0.2218, 0.8081]]}}, "values": {"formation_energy_eV_per_atom": -2.755, "energy_above_hull_meV_per_atom": 39, "cohesive_energy_eV_per_atom": 4.12, "band_gap_eV": 2.11, "gap_is_direct": false, "least_direct_gap_eV": 2.33, "density_g_per_cm3": 4.8, "volume_Å3_per_atom": 13.86, "magnetic_order": "none", "dimensions_of_bonding": 3, "is_polar": true, "nearest_neighbours_Å": {"Mg–F": 1.99, "In–F": 2.08, "Ag–F": 2.34}, "neighbours": {"Ag": "6 F (2 at 2.34, 2 at 2.44 and 2 at 2.46 Å) [AgF₆ octahedron, angles 76 to 102°]", "Mg": "6 F (2 at 1.99, 2 at 2.01 and 2 at 2.03 Å) [MgF₆ octahedron, angles 74 to 97°]", "In": "6 F (2 at 2.08, 2 at 2.09 and 2 at 2.11 Å) [InF₆ octahedron, angles 71 to 98°]", "F1": "1 Mg at 2.03 Å, 1 In at 2.11 Å and 1 Ag at 2.34 Å", "F2": "1 Mg at 2.01 Å, 1 In at 2.08 Å and 1 Ag at 2.44 Å", "F3": "1 Mg at 1.99 Å, 1 In at 2.09 Å and 1 Ag at 2.46 Å"}, "shortest_distances_of_other_pairs_Å": {"Ag–In": 3.25, "Ag–Mg": 3.26, "Mg–In": 3.33}, "lowest_mixture_of_other_formulas": [{"formula": "Ag2InF5", "space_group": "Pnma", "share_of_atoms": 0.444, "formation_energy_eV_per_atom": -2.009, "structure_is_from": "Alexandria"}, {"formula": "MgF2", "space_group": "P4_2/mnm", "share_of_atoms": 0.333, "formation_energy_eV_per_atom": -3.835, "structure_is_from": "the Materials Project"}, {"formula": "InF3", "space_group": "R-3c", "share_of_atoms": 0.222, "formation_energy_eV_per_atom": -2.804, "structure_is_from": "the Materials Project"}], "energy_above_that_mixture_meV_per_atom": 39}, "notes_on_the_results": {"notes": ["Through its 6 F, Ag shares edges with 1 Mg and 1 In, and corners with 4 Mg and 4 In. Through its 6 F, Mg shares edges with 1 Ag and 1 In, and corners with 4 Ag and 4 In. Through its 6 F, In shares edges with 1 Ag and 1 Mg, and corners with 4 Ag and 4 Mg.", "The formation energy is relative to fcc Ag, hcp Mg, tetragonal In and F₂ molecules.", "No moments survive from a start with parallel spins.", "The band gap is indirect, from R to Γ. The least direct gap lies at Γ."]}, "run_times": {"relaxation_and_ground_state": ["The learned potential PET-MAD, first guess at the structure, which DFT may not use (18 atoms): 11 s on 4 vCPUs (Intel Xeon).", "r²SCAN single point, 2 runs (18 atoms): 18 s (75 k-points, spin-polarised) and 19 s (144 k-points) on 4 vCPUs (AMD EPYC).", "r²SCAN relaxation (18 atoms, 75 k-points, 4 steps): 9 s on 16 vCPUs (AMD EPYC).", "r²SCAN single point with band energies (18 atoms, 75 k-points, bands at 43 k-points): 10 s on 16 vCPUs (AMD EPYC).", "r²SCAN single point with band energies (18 atoms, 75 k-points, bands at 15 k-points): 20 s on 4 vCPUs (AMD EPYC).", "Together these used 9.6 vCPU-minutes."]}}